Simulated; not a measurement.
{"formula": "Bi2MgTiO6", "space_group": "P2_1/c", "property": "band gap", "method": {"name": "HSE06, without phonons or spin–orbit coupling, but for the values that name the coupling", "program": "dft", "known_error": "In our tests on 25 oxides of early transition metals to which it gave 2 to 4 eV, HSE06 missed the measured gap, mostly an edge of absorption, by 0.4 eV on average, and was usually too wide."}, "notes": ["HSE06's band edges were sought on its k-mesh, at points where the ground state's bands lie at or near their edges, and where its own levels pointed to a narrower gap. So a place that symmetry doesn't fix is usually taken from those bands, and is only rough.", "The change that spin–orbit coupling makes to the gap is from HSE06 made self-consistent with it.", "Coordinates of k are in the reciprocal axes of the conventional cell."], "values": {"band_gap_eV": 3.39, "gap_type": "indirect", "valence_top_at": "near k = (0, 0.33, 0)", "conduction_bottom_at": "zone-boundary point k = (0.5, 0, 0)", "least_direct_gap_eV": 3.58, "least_direct_gap_at": "Γ", "band_gap_with_spin_orbit_eV": 2.94, "least_direct_gap_with_spin_orbit_eV": 3.18}, "structure": {"cell": {"a": 5.44, "b": 5.672, "c": 9.497, "beta": 124.65}, "sites": [["Bi", "4e", 0.2407, 0.0471, 0.7487], ["Mg", "2a", 0, 0, 0], ["Ti", "2d", 0.5, 0, 0.5], ["O", "4e", 0.1567, 0.1891, 0.4544], ["O", "4e", 0.2662, 0.7078, 0.4509], ["O", "4e", 0.3543, 0.0293, 0.2566]], "relaxed_in": "r²SCAN", "starting_structure": "a calculated one from the Alexandria database"}, "ground_state": {"method": "r²SCAN", "program": "dft", "energy_above_hull_meV_per_atom": 33, "band_gap_eV": 2.55, "band_gap_with_spin_orbit_eV": 2.23, "magnetic_order": "none"}, "notes_on_the_results": {"notes": ["The remaining notes are on the crystal's structure and ground state.", "Another structure of this formula, one from the Materials Project in space group R3, lies 19 meV per atom below the crystal."]}, "run_times": {"this_property": ["HSE06 single point with band energies, 2 runs (20 atoms): 12 s (18 k-points, bands at 1 k-point) and 29 s (40 k-points, bands at 7 k-points) on 16 vCPUs (AMD EPYC).", "HSE06+SOC single point with band energies (20 atoms, 18 k-points, bands at 1 k-point): 94 s on 16 vCPUs (AMD EPYC).", "Together these used 36 vCPU-minutes."]}}